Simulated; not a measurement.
{"formula": "Pa2O2Se2S", "space_group": "R-3m", "property": "band gap", "method": {"name": "HSE06, without phonons or spin–orbit coupling, but for the values that name the coupling", "program": "dft", "known_error": "In our three tests on gaps that end in an empty f level, HSE06 without spin–orbit coupling lay 0 to 1.1 eV above the measured optical gap."}, "notes": ["The change that spin–orbit coupling makes to the gap is from HSE06 made self-consistent with it.", "The remaining notes are on the crystal's structure and ground state.", "Few compounds of Pa have been made, so a missing competing phase is likelier than usual."], "structure": {"cell": {"a": 3.84, "c": 32.512}, "sites": [["Pa", "6c", 0, 0, 0.398], ["O", "6c", 0, 0, 0.2738], ["Se", "6c", 0, 0, 0.1212], ["S", "3a", 0, 0, 0]], "relaxed_in": "r²SCAN+rVV10", "starting_structure": "a calculated one from the Alexandria database"}, "values": {"band_gap_eV": 1.23, "gap_type": "direct", "valence_top_at": "Γ", "conduction_bottom_at": "Γ", "least_direct_gap_eV": 1.23, "band_gap_with_spin_orbit_eV": 1.05, "least_direct_gap_with_spin_orbit_eV": 1.05}, "ground_state": {"method": "r²SCAN+rVV10", "program": "dft", "energy_above_hull_meV_per_atom": 9, "band_gap_eV": 0.72, "band_gap_with_spin_orbit_eV": 0.53, "magnetic_order": "none"}, "notes_on_the_results": {"notes": ["The coupling changes the ground state's gap by at most a third, and on average narrows its direct gaps by under a third of the least one, so the bands are taken not to be inverted by it."]}, "run_times": {"this_property": ["HSE06 single point with band energies (7 atoms, 98 k-points, bands at 2 k-points): 41 s on 16 vCPUs (Intel Xeon).", "HSE06+SOC single point (7 atoms, 98 k-points): 3.4 min on 16 vCPUs (Intel Xeon).", "Together these used 65 vCPU-minutes."]}}